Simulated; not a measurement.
{"formula": "Ca(BF4)2", "space_group": "C2/m", "property": "band gap under pressure", "method": {"name": "r²SCAN, from cells of slightly less and more volume with the shape and atoms relaxed, at 0 K", "program": "dft", "known_error": "In our tests of r²SCAN on nine mostly stiff crystals without moments, the gap's dE/d ln V was on average 1.0 eV from the measured one and its dE/dP 7 meV per GPa, though a soft crystal's error per GPa can be many times that."}, "notes": ["The remaining notes are on the crystal's structure and ground state.", "The gap of a halide in r²SCAN is typically 25 to 35% too narrow, by our tests."], "caution": "Some of these results are doubtful; see the notes after them.", "structure": {"cell": {"a": 9.663, "b": 5.585, "c": 5.239, "beta": 90.28}, "sites": [["Ca", "2a", 0, 0, 0], ["B", "4i", 0.3304, 0, 0.3261], ["F", "4i", 0.1886, 0, 0.2557], ["F", "4i", 0.3454, 0, 0.5837], ["F", "8j", 0.1079, 0.295, 0.7844]], "relaxed_in": "r²SCAN", "starting_structure": "a guess, made by putting other elements into another crystal's structure, and relaxing or resizing it with learned potentials"}, "values": {"gap_slope_with_pressure_meV_per_GPa": null, "gap_slope_with_log_volume_eV": null, "least_direct_gap_slope_with_log_volume_eV": -0.08, "hydrostatic_bulk_modulus_GPa": null}, "ground_state": {"method": "r²SCAN", "program": "dft", "energy_above_hull_meV_per_atom": 37, "band_gap_eV": 8.85, "magnetic_order": "none"}, "notes_on_the_results": {"notes": ["With 2% less and more volume (steps of 0.02 in ln V), and the shape and atoms relaxed, the pressure changes by +0.14 and −0.10 GPa, which is a bulk modulus of 6.0 GPa. Each 1% of volume changes a by 0.04%, b by −0.04% and c by 1.00%, and the angles too. Since layers, chains and molecules are too easily squeezed without dispersion forces, that modulus can't be trusted, and nor can a slope per GPa, so neither counts as a result.", "The r²SCAN gap changes by −5 meV when squeezed and by +13 meV when stretched. Those make no single slope, as the top of the valence bands moves to another k-point when squeezed. The squeezed side alone gives a dE/d ln V of 0.24 eV and the stretched side 0.66, and neither counts as a result.", "The least direct gap changes by +5 meV when squeezed and by +2 meV when stretched, so its dE/d ln V is −0.08 eV and its dE/dP is 12.6 meV per GPa. The two sides differ, so that slope is rough.", "A slope of under 1 eV in the volume is within the method's error, so even its sign is unsure.", "The remaining notes are on the crystal's structure and ground state.", "The crystal's relaxation moved far from the starting structure.", "The crystal lies 37 meV per atom above another structure of this formula, in space group Pbca."]}, "run_times": {"this_property": ["r²SCAN relaxation in a fixed cell, 7 runs (11 atoms, 256 k-points): from 6 s (1 step) to 27 s (9 steps) on 16 vCPUs (AMD EPYC), summing to 1.7 min.", "r²SCAN single point with band energies, 3 runs (11 atoms): from 11 s (64 k-points, bands at 70 k-points) to 12 s (72 k-points, bands at 78 k-points) on 4 vCPUs (AMD EPYC), summing to 35 s.", "Together these used 30 vCPU-minutes."]}}